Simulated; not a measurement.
{"formula": "MgRhOsO6", "space_group": "P4_2nm", "property": "Mössbauer parameters", "of": {"nucleus": "189Os"}, "method": {"name": "r²SCAN", "program": "dft", "known_error": "These runs use the DFT code's usual PAW data, as the ground state did."}, "notes": ["The parameters are for atoms at rest. Velocities are for the γ ray of 36.2 keV. The coupling is eQVzz, for the ground level's tabulated quadrupole moment Q of +860 mb (Stone, IAEA, INDC(NDS)-0833, 2021).", "The hyperfine field rests on the calculated magnetic order, leaves out its orbital and dipolar parts, which can be as large, and isn't given as a value. It has hardly been tested at this nucleus, and may be several times off.", "The isomer shift is against a source of ¹⁸⁹Ir, from the density at the nucleus by a straight line that is fitted to the measured shifts of 5 sites. So few sites, none of them in an alloy, make the known error itself unsure, and three of them are complex ions, which we calculated in salts of our own choice. We haven't compared this nucleus's calculated couplings with measured ones.", "Spin–orbit coupling is left out, which can move the gradients at and beside Os. In our tests it moved some heavy elements' by next to nothing, and Bi's in Bi₂Se₃ by over half.", "The gradients are those of the magnetic state, whose order, uneven filling of the orbitals or slight distortion can give a site a gradient or an asymmetry that the structure's symmetry forbids.", "The gradient at Os depends on how its open d shell is filled, which spin–orbit coupling, left out here, can change. In our tests on four salts of Fe with nearly degenerate d orbitals, the splittings were mostly 1.6 to 3 times too large.", "The remaining notes are on the crystal's structure and ground state.", "The ground state's band edges weren't searched for again with spin–orbit coupling, so its gap with that may be too wide. The ground state's two gaps alone don't show whether spin–orbit coupling has inverted the bands.", "The magnetic orders were compared without spin–orbit coupling, which is strong on Os, and can change which is lowest.", "r²SCAN can choose the wrong magnetic order, or give one to a crystal that really has none."], "caution": "The crystal's structure or ground state is in some doubt; see the notes after the results.", "structure": {"cell": {"a": 4.573, "c": 9.106}, "sites": [["Mg", "2a", 0, 0, 0], ["Rh", "2a", 0, 0, 0.3293], ["Os", "2a", 0, 0, 0.6683], ["O", "4c", 0.1855, 0.1855, 0.5051], ["O", "4c", 0.1959, 0.1959, 0.8226], ["O", "4c", 0.2085, 0.2085, 0.1676]], "relaxed_in": "r²SCAN", "starting_structure": "a calculated one from the Alexandria database"}, "values": {"sites": {"Os": {"isomer_shift_mm_per_s": -1.24, "quadrupole_coupling_mm_per_s": -13.49, "Vzz_1e21_V_per_m2": -18.9, "asymmetry": 0.66, "Vzz_axis": "along c", "contact_hyperfine_field_T": null}}}, "ground_state": {"method": "r²SCAN", "program": "dft", "energy_above_hull_meV_per_atom": 6, "magnetic_order": "antiferromagnetic"}, "notes_on_the_results": {"notes": ["At Os the calculation gives a contact hyperfine field of size 26.1 T.", "By Löwdin's projections in the DFT code, Os's d orbitals hold 5.58 electrons, and dxy + dx²−y² − (dxz + dyz)/2 − dz² is −0.08, with z along the axis of Vzz. These counts move charge from anions to cations, so they compare only between sites with like neighbours, and to about 0.03 electron. A positive imbalance makes Vzz more positive, but uneven p orbitals, which aren't counted, often outweigh it.", "The remaining notes are on the crystal's structure and ground state.", "Without a U, the gap in r²SCAN of a compound with moments on an open d shell can be several times too narrow."]}, "run_times": {"this_property": ["r²SCAN single point with electric field gradients (36 atoms, 256 k-points, spin-polarised): 2.1 min on 16 vCPUs (Intel Xeon).", "r²SCAN single point (36 atoms, 256 k-points, spin-polarised): 3.7 min on 16 vCPUs (Intel Xeon).", "Together these used 93 vCPU-minutes."]}}